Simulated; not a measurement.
{"formula": "MgScGaCl6", "space_group": "P-31c", "property": "spin–orbit splittings at the band edges", "method": {"name": "r²SCAN with spin–orbit coupling", "program": "dft", "known_error": "In our tests on 11 semiconductors with no atom heavier than tellurium, r²SCAN's split-off energies were typically 5% under the measured ones (in Carrier and Wei, arXiv:cond-mat/0403409), while its gaps are usually too narrow, and its spin splittings have had only one test against measurement (Sakano et al., arXiv:1205.3005)."}, "notes": ["The bands, and so the gap, were made self-consistent with spin–orbit coupling, with no atom moved.", "The crystal has an inversion, which with time reversal keeps every level twofold, so no band's spins are split.", "The remaining notes are on the crystal's structure and ground state.", "The gap of a halide in r²SCAN+rVV10 is typically 25 to 35% too narrow, by our tests."], "values": {"r²SCAN_gap_without_the_coupling_eV": 2.9, "r²SCAN_gap_with_the_coupling_eV": 2.9, "valence_top_at": "Γ", "conduction_bottom_at": "M", "valence_spin_splitting_meV": 0, "valence_spin_splitting_coefficient_α_eV_Å": 0, "conduction_spin_splitting_meV": 0, "conduction_spin_splitting_coefficient_α_eV_Å": 0}, "structure": {"cell": {"a": 6.466, "c": 12.703}, "sites": [["Mg", "2c", "1/3", "2/3", 0.25], ["Sc", "2d", "2/3", "1/3", 0.25], ["Ga", "2b", 0, 0, 0], ["Cl", "12i", 0.0007, 0.3699, 0.6379]], "relaxed_in": "r²SCAN+rVV10", "starting_structure": "a calculated one from the Alexandria database"}, "ground_state": {"method": "r²SCAN+rVV10", "program": "dft", "energy_above_hull_meV_per_atom": 49, "magnetic_order": "none"}, "notes_on_the_results": {"notes": ["Without the coupling, neither edge is a threefold level that lies clear of the other bands, so no split-off energy is given."]}, "run_times": {"this_property": ["r²SCAN single point, 2 runs (18 atoms): 14 s (32 k-points) and 27 s (108 k-points) on 4 vCPUs (Intel Xeon).", "r²SCAN single point with band energies (18 atoms, 32 k-points, bands at 30 k-points): 33 s on 16 vCPUs (Intel Xeon).", "r²SCAN single point with band energies (18 atoms, 32 k-points, bands at 16 k-points): 24 s on 4 vCPUs (Intel Xeon).", "r²SCAN+SOC single point with band energies (18 atoms, 32 k-points, with a search for the band edges over many further k-points): 13 s on 16 vCPUs (Intel Xeon).", "Together these used 17 vCPU-minutes."]}}